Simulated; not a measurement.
{"step": "HCOOH* → HCOO* + H*", "covered_by": "I*, 6 in the cell, or 5.3 a nm²", "face": "Mo(110)", "about": "Part of a network of reactions for the thermal atomic layer deposition of Mo on itself. The slab was cut from the crystal at rev-vdW-DF2's lattice (a = 3.149 Å), and is 6.7 Å thick, with its lowest 50% of atoms held. In rev-vdW-DF2's tests of this slab with Cl, CO and an adatom, a finer k-mesh than the energies' moved an energy of adsorption by up to 0.03 eV (1.5%), a wider cell (where the site was the same) by 0.02 eV (0.8%), and more held layers by 0.02 eV (0.9%), where the percentages are of those energies' mean size. ", "method": "Plane-wave PAW DFT in our DFT code. rev-vdW-DF2 made the structures and vibrations, from starts that learned potentials proposed, and r²SCAN+rVV10, optB88-vdW and RPBE are single points on those structures. optB88-vdW is close kin to rev-vdW-DF2, so their agreement shows little. RPBE has no dispersion, so it binds large fragments too weakly, to the slab and to each other. A star marks what is adsorbed. Energies are electronic, with no zero-point energy unless they say so. PET-MAD ran with D3 dispersion. The slab is Mo64, with its lowest 32 atoms held, in a cell of 1.12 nm² by 25 Å, with a dipole correction. Its k-mesh is 2×2 shifted for structures and 3×3 for energies, which are extrapolated from a Gaussian smearing of 0.2 eV. Each energy had a search for lower electronic states. rev-vdW-DF2's also tested for a magnet, and the other methods have spin only where it found one. In a bond or a structure the slab's atoms are marked (s) and the layer's (l), and z is from the slab's highest atom under the layer alone. Atoms count as bonded within 1.22 times the sum of their covalent radii plus 0.1 Å, and hollows of different stacking aren't told apart. Wavenumbers are with the slab held still, so by the reduced mass the stretch of a bond to one of its atoms is too low, by up to about half where that atom is much the lighter. The layer is held still too, so the stretch of a heavy atom's bond to one of its light atoms can be several times too low. The layer's copies are spectators, and whatever the equation names is added to them. Every structure has that same count, which stay whole on the slab but are arranged anew, and its energy is taken against the layer alone, as its own search arranged it, which needn't be the lowest way. What is added can squeeze the spectators into the rest of a small cell, which can cost more than on a wide face at this coverage. Only a metal atom that is added, bare or in a complex, may bond to spectators, and not if one of its ligands is their like. Any other bond to one counts as another species, and so as another step. Whether such a layer would form, or last at a process's temperature, isn't tested here. Each reactant and product is at its lowest found, in a cell of its own with the whole layer.", "the_layer_alone_in_rev-vdW-DF2": {"copies_by_their_bonds": {"I to 3 Mo": 6}}, "search": "The learned potential PET-MAD began 18 scans and 40 guesses with the bonds half made, tried tops in 112 further arrangements of the spectators, and refined the lowest. DFT tried 3 of its lowest paths, and a lower one may exist. Moves between sites, of the spectators too, are taken to be faster than the step.", "known_errors": ["Against 15 barriers of small molecules on Ru, Rh, Ir and NiAl, derived from measurements (three are those of functionals that match molecular beams, one of them RPBE), the mean absolute error was 0.41 eV (46% of the mean size) in rev-vdW-DF2, 0.50 (55%) in r²SCAN+rVV10, 0.35 (39%) in optB88-vdW and 0.16 (18%) in RPBE. On average rev-vdW-DF2 put the 7 from the gas 0.56 eV (77%) too low, the 5 splittings on the surface 0.29 eV (31%) too low and the 3 recombinations 0.28 eV (22%) too high. In rev-vdW-DF2, 29 differences between them of over 0.2 eV (0.87 on average) were 58% off, and 86% had the right sign. So rev-vdW-DF2 missed our pass mark (0.2 eV and 25%, with differences under 50% off and 85% right in sign). RPBE met it. Trends between faces are barely tested. No measured case had a halogen, a precursor or a large ligand, or was on Mo or a silicide.", "That check is of clean faces. Among spectators only two values were checked, water's binding among O on Ru and CO's barrier to burning among O on Rh (with 0.44 of a layer, against the measured 0.5), and the mean absolute error was 0.18 eV (20% of the mean size) in rev-vdW-DF2, 0.33 (37%) in r²SCAN+rVV10, 0.18 (21%) in optB88-vdW and 0.27 (30%) in RPBE. These are too few for a pass.", "A lower arrangement may exist. A fragment that is no step's reactant has seldom had such a start.", "Of 161 random states and tops on covered faces, a search twice as long from another seed found one lower by over 0.1 eV for 29 (18%), by 1.12 eV at most, and only a higher one for 25. It found one for 1 of the 2 that had none.", "In 14 random cases with no spin in the narrower cells, VASP's r²SCAN+rVV10 gave the saddles' heights over their two ends within 0.008 eV of this program's on average (1.0% of their mean size), and 0.04 eV at worst."], "outcome": "The top is a saddle that was converged on DFT's forces, with a negative curvature along its mode. DFT relaxations from its two sides gave the structures before and after it. Those could stop at 0.05 eV/Å, so either may be a shelf and no true minimum.", "top_above_the_reactants_eV": {"covered": {"rev-vdW-DF2": 0.3, "r²SCAN+rVV10": 0.38, "optB88-vdW": 0.29, "RPBE": -0.02, "range": "0.40 eV, 162% of their mean size (0.09 eV without RPBE)"}, "clean": {"rev-vdW-DF2": 0.6, "r²SCAN+rVV10": 0.62, "optB88-vdW": 0.68, "RPBE": 0.6}}, "top_above_the_free_molecule_eV": {"covered": {"rev-vdW-DF2": -0.54, "r²SCAN+rVV10": -0.7, "optB88-vdW": -0.53, "RPBE": 0.45, "range": "1.15 eV, 207% of their mean size (0.17 eV without RPBE)", "signs": "differ, but only by RPBE's"}, "clean": {"rev-vdW-DF2": -1.09, "r²SCAN+rVV10": -1.32, "optB88-vdW": -1.04, "RPBE": -0.07}}, "top_above_the_products_eV": {"covered": {"rev-vdW-DF2": 1.43, "r²SCAN+rVV10": 1.52, "optB88-vdW": 1.46, "RPBE": 1.26, "range": "0.26 eV, 18% of their mean size (0.09 eV without RPBE)"}, "clean": {"rev-vdW-DF2": 1.74, "r²SCAN+rVV10": 1.86, "optB88-vdW": 1.79, "RPBE": 1.66}}, "reaction_energy_eV": {"covered": {"rev-vdW-DF2": -1.13, "r²SCAN+rVV10": -1.13, "optB88-vdW": -1.18, "RPBE": -1.28, "range": "0.15 eV, 13% of their mean size (0.05 eV without RPBE)", "signs": "agree"}, "clean": {"rev-vdW-DF2": -1.14, "r²SCAN+rVV10": -1.24, "optB88-vdW": -1.11, "RPBE": -1.06}}, "rise_of_the_top_from_the_clean_face_eV": {"rev-vdW-DF2": 0.55, "r²SCAN+rVV10": 0.61, "optB88-vdW": 0.51, "RPBE": 0.52, "range": "0.10 eV, 18% of their mean size (0.10 eV without RPBE)", "signs": "agree"}, "rates": {"about": "By transition-state theory, at kT/h over the highest in free energy of the top and the two sides, with no tunnelling, diffusion or count of equivalent paths. Where two fragments meet, a constant is per site, and is to be multiplied by both coverages. The adsorbate's atoms vibrate harmonically on a rigid slab, with imaginary modes and those under 50 cm⁻¹ raised to that, which understates the entropy of what is loosely bound. They leave out the layer's own vibrations and the entropy of its arrangements.", "°C": [200, 300, 400], "forward": {"rev-vdW-DF2_zero_point_change_to_the_top_eV": -0.16, "rev-vdW-DF2_prefactor_over_the_top_at_300_°C_per_s": "6.7e+13", "log10_rate_constant_per_s": {"rev-vdW-DF2": [12.2, 12.6, 12.8], "r²SCAN+rVV10": [11.3, 11.8, 12.2], "optB88-vdW": [12.3, 12.7, 12.9], "RPBE": [13.0, 13.1, 13.1], "range": [1.7, 1.3, 0.9], "range_without_RPBE": [1.0, 0.9, 0.7]}}, "backward": {"rev-vdW-DF2_zero_point_change_to_the_top_eV": -0.07, "rev-vdW-DF2_prefactor_over_the_top_at_300_°C_per_s": "2.8e+13", "log10_rate_constant_per_s": {"rev-vdW-DF2": [-1.0, 1.6, 3.4], "r²SCAN+rVV10": [-2.0, 0.8, 2.7], "optB88-vdW": [-1.4, 1.2, 3.1], "RPBE": [-1.9, 0.7, 2.6], "range": [1.0, 0.9, 0.8], "range_without_RPBE": [1.0, 0.8, 0.7]}}, "from_the_gas": {"about": "Of an ideal gas that is trapped at every collision, and then either leaves or takes this step, on 15 sites a nm². It assumes a free way to where the path begins, which may be a ready hole in the layer, so the real chance may be orders of magnitude lower.", "collisions_per_site_and_s_at_10_Pa": [12000.0, 11000.0, 10000.0], "log10_chance_per_collision_if_the_way_in_is_free": {"rev-vdW-DF2": [0.0, 0.0, -0.1], "r²SCAN+rVV10": [0.0, 0.0, 0.0], "optB88-vdW": [0.0, 0.0, -0.1], "RPBE": [-10.4, -9.4, -8.6], "range": [10.4, 9.4, 8.6], "range_without_RPBE": [0.0, 0.0, 0.1]}}}, "in_rev-vdW-DF2": {"apart": {"HCOOH*": "O to 2 Mo; C to 3 Mo; O to 1 Mo", "H*": "H to 3 Mo", "HCOO*": "O to 1 Mo (×2)"}, "along_the_path": {"before": {"eV_against_the_top_on_the_structures_mesh": -0.15, "parting_O4–H5_Å": 1.02, "bonded": "O to 1 Mo"}, "top": {"eV_against_the_top_on_the_structures_mesh": 0.0, "parting_O4–H5_Å": 1.27, "bonded": "O to 1 Mo"}, "after": {"eV_against_the_top_on_the_structures_mesh": -0.77, "parting_O4–H5_Å": 2.52, "bonded": "O to 1 Mo; H to 3 Mo"}}, "at_the_top": {"bonds_to_the_slab_Å": {"O1–Mo(s)": [2.16]}, "own_bonds_Å": {"O1–C2": 1.26, "C2–H3": 1.1, "C2–O4": 1.27}, "bader_charge_e": -0.49, "bader_charges_e": {"O1": -1.18, "C2": 1.57, "H3": 0.08, "O4": -1.1, "H5": 0.15}, "work_function_eV": {"the_layer_alone": 4.17, "with_it": 3.96}, "wavenumbers_cm-1": "1177i 90 109 128 235 286 297 715 820 961 1096 1302 1326 1556 2955", "to_the_nearest_spectators_Å": ["O4–I(l) 3.37", "O4–I(l) 3.37", "O4–I(l) 3.46"], "structure_Å": "O1 0.00 0.00 2.15; C2 0.28 0.80 3.09; H3 0.25 0.41 4.12; O4 0.60 2.02 2.94; H5 0.54 2.24 1.69; Mo(s) 0.07 0.48 0.04; I(l) 2.05 4.99 2.31; I(l) -2.18 3.79 2.23; I(l) 3.95 1.62 2.20"}}, "notes": ["In RPBE the reactant lies above the free molecule at this structure, so barriers and rates from that state mean little there."], "doubts": ["The barrier to getting through the layer from the gas has no estimate here, and may be what limits this step."], "run_times": ["a search for a fragment's layers with the learned potential PET-MAD (74 atoms): 528 s on 16 vCPUs (AMD EPYC).", "anneals by molecular dynamics, and relaxations with a learned potential, and not DFT (70 atoms): 91 s on one shared H100.", "relaxations with a learned potential, and not DFT (70 atoms): 1 s on one shared H100.", "rev-vdW-DF2 relaxation of a slab in our DFT code, 5 runs (70 atoms): 46 to 77 s each on 16 vCPUs (AMD EPYC, Intel Xeon).", "rev-vdW-DF2 single point on a slab in our DFT code, with a search for lower electronic states, 4 runs (70 to 75 atoms): 30 to 530 s each on 16 vCPUs (AMD EPYC, Intel Xeon).", "a search for a fragment's poses with the learned potential PET-MAD (69 atoms): 295 s on 16 vCPUs (AMD EPYC).", "a search for a step's saddles with the learned potential PET-MAD, 2 runs (69 to 75 atoms): 692 to 959 s each on 16 vCPUs (AMD EPYC).", "a search for a fragment's poses among spectators with the learned potential PET-MAD (75 atoms): 374 s on 16 vCPUs (Intel Xeon).", "rev-vdW-DF2 search for a saddle and its ends in our DFT code, with the learned potential PET-MAD choosing the steps (75 atoms): 950 s on 16 vCPUs (Intel Xeon).", "r²SCAN+rVV10 single point on a slab in our DFT code, with a search for lower electronic states, 2 runs (70 to 75 atoms): 128 to 316 s each on 16 vCPUs (AMD EPYC).", "optB88-vdW single point on a slab in our DFT code, with a search for lower electronic states, 2 runs (70 to 75 atoms): 147 to 159 s each on 16 vCPUs (Intel Xeon).", "RPBE single point on a slab in our DFT code, with a search for lower electronic states, 2 runs (70 to 75 atoms): 46 to 58 s each on 16 vCPUs (AMD EPYC).", "rev-vdW-DF2 force constants of an adsorbate by finite differences in our DFT code (75 atoms): 659 s on 16 vCPUs (AMD EPYC)."]}